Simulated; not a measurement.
{"formula": "CaSn2S5", "space_group": "P-1", "property": "orbital make-up of the electronic states", "method": {"name": "r²SCAN+rVV10, with Löwdin's projections of the states", "program": "our DFT code", "known_error": "In our tests on 61 crystals, our DFT code and VASP agreed within 0.05 eV on a centre and 1 point on a share nine times in ten, but another choice of orbitals often changes a share by 10 to 60% of itself, and typically moves a centre by 0.1 eV, or by 0.3 for an early metal's d and 0.7 for a metal's p."}, "notes": ["Our DFT code projects the states on free atoms' orbitals, made orthogonal by Löwdin's method, and our own script averages over energy, so counts and shares are approximate.", "A shell's centre is the mean energy of the middle 80% of its filled states, over all its element's atoms, and its marks are the means around their 10% and 90% points. Its count includes its share of the bonds, so a formally empty shell has one too.", "Energies are from the valence-band top, and states are counted down to −17 eV. A shell may have gaps between its marks, so its centre is a mean and needn't be a level. Weight in a distant band can pull a mark far out, and the centre too.", "The shares of the highest filled and the lowest empty state are means over any states that are degenerate with them. Those within 0.3 eV can differ, since a flatter band nearby can outweigh that state.", "The rest of the states lies in shells that aren't named, such as most elements' outer s, or in no orbital, as between the atoms. Most metals' empty p shells aren't projected on, so their neighbours' counts and shares take in part of that weight.", "The empty d shell of Ca is projected on for the shares, and not for the counts.", "The d shell of Ca is wide enough to take in part of the neighbours' states, so its weight in the filled states can be too high.", "These states are calculated without spin–orbit coupling, which would split Sn 5p.", "The remaining notes are on the crystal's structure and ground state.", "The gap in r²SCAN+rVV10 is typically 20 to 30% too narrow, by our tests."], "caution": "The crystal's structure or ground state is in some doubt; see the notes after the results.", "values": {"filled_shells": {"Sn 5s": {"electrons_per_atom": 1.2, "centre_eV": -8.24, "lower_mark_eV": -13.4, "upper_mark_eV": -4.6}, "Sn 5p": {"electrons_per_atom": 2.0, "centre_eV": null, "lower_mark_eV": null, "upper_mark_eV": -2.0}, "S 3p": {"electrons_per_atom": 4.8, "centre_eV": -2.12, "lower_mark_eV": -5.0, "upper_mark_eV": -0.6}}, "shares_within_0.3_eV_of_the_valence_band_top_percent": {"S 3p": 93, "Sn 5p": 2, "Ca 3d": 1, "Sn 5s": 1, "the rest": 3}, "shares_within_0.3_eV_of_the_conduction_band_bottom_percent": {"S 3p": 47, "Sn 5s": 32, "Sn 5p": 5, "Ca 3d": 3, "the rest": 13}, "shares_of_the_highest_filled_state_percent": {"S 3p": 94, "Sn 5p": 2, "Ca 3d": 1, "the rest": 3}, "shares_of_the_lowest_empty_state_percent": {"S 3p": 43, "Sn 5s": 34, "Ca 3d": 2, "Sn 5p": 1, "the rest": 21}}, "structure": {"cell": {"a": 6.866, "b": 7.134, "c": 8.988, "alpha": 105.22, "beta": 102.71, "gamma": 106.2}, "sites": [["Ca", "2i", 0.3692, 0.678, 0.2012], ["Sn", "1a", 0, 0, 0], ["Sn", "1b", 0, 0, 0.5], ["Sn", "2i", 0.3051, 0.671, 0.7401], ["S", "2i", 0.0413, 0.6484, 0.8753], ["S", "2i", 0.0953, 0.9034, 0.2428], ["S", "2i", 0.2908, 0.3526, 0.5561], ["S", "2i", 0.331, 0.9045, 0.5926], ["S", "2i", 0.3858, 0.2478, 0.0298]], "relaxed_in": "r²SCAN+rVV10", "starting_structure": "a calculated one from the Alexandria database"}, "ground_state": {"method": "r²SCAN+rVV10", "program": "our DFT code", "energy_above_hull_meV_per_atom": 95, "magnetic_order": "none"}, "notes_on_the_results": {"notes": ["Part of Sn 5p lies far down, among the s bands, which pull its lower mark down to −12.6 eV, and can pull its centre too, which comes out at −5.87 eV, so neither is given as a value.", "The remaining notes are on the crystal's structure and ground state.", "Another structure of this formula, one from the Materials Project in space group Pbam, lies 18 meV per atom below the crystal."]}, "run_times": {"this_property": ["Our DFT code, r²SCAN+rVV10 single point with density of states, 2 runs (16 atoms, 48 k-points, 567-point k-mesh for the density of states): 52 to 55 s each on 16 vCPUs (AMD EPYC).", "Of these, the runs added for the analysis of the shells (methods run: r²SCAN+rVV10) used 14 vCPU-minutes.", "Of these, the runs added for the analysis of the band edges (methods run: r²SCAN+rVV10) used 15 vCPU-minutes.", "A calculation may also rest on runs that weren't added for it."]}}